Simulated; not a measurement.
{"material": "amorphous SiO₂/largely crystalline HfO₂ with an oxide layer of 75% Sr and 25% Te", "family": "dipole layers between amorphous silica and largely crystalline hafnia", "design": {"dopant": "Te", "codopant": "Sr", "share": 75}, "added_cations_1e14_per_cm2": {"Sr": 5.44, "Te": 1.81}, "method": "Learned potentials made this structure. NEP89 quenched the two films, and PET-MAD relaxed them, and then, with every mass set to 25 u, melted the middle of the stack at 5000 K, held it at 3200 K for 4.5 ps, cooled it to 1400 K in 9 ps and then to 100 K, and relaxed it. r²SCAN at 500 eV (PAW, Γ point, dipole correction) then relaxed it for up to 12 steps, towards 0.12 eV/Å. Atoms tagged 0 stayed where the potentials put them, and those tagged 2 moved as one body. The undoped stacks' and crystalline oxides' values were calculated beforehand in the DFT code, with the same PAW files. A threshold shift is the vacuum step of a blank, which is the same stack with a layer of HfO₂, less this stack's.", "check_against_measurements": "This method missed its check: for six elements, differences between mean shifts were 0.32 V off, where 0.25 was allowed and predicting no change gives 0.44. That supports a large change's direction, and not its size. The other quantities are unchecked. Measured with Sr alone, in other stacks: the most negative of five caps of unknown dose (Kirsch et al., Applied Physics Letters, 2008), whose shifts were 0.25 to 0.6 V in size (Sivasubramani et al., VLSI Symposium 2007). No measured shift was compared for Te.", "limits": "There is no silicon channel, gate metal or fixed charge, and the layer was put at the interface by hand. The potentials have no explicit long-range electrostatics. PET-MAD's energies favour large dipoles more than r²SCAN's do, so it probably exaggerates differences between layers. The slab's free faces can set its gap. The melt's height is fixed by an assumed volume for each oxide, which the added thickness mostly repeats.", "note": "This is one small glass. Its step scatters from glass to glass by 0.6 to 1.2 V, depending on the layer, so only the mean of many is a prediction. A state's shares are as the DFT code divides it among the atoms, and another division would give other shares.", "zero_of_the_shifts": "The blank only adds HfO₂ to HfO₂, which should shift nothing, yet its vacuum step lies 0.26 ± 0.05 V from that of the stack with no layer, for an unknown cause. So the zero of these shifts is unsure by about that much, and those from the blank were mostly more negative than the measured ones.", "threshold_shift_of_all_cells_V": {"mean": -1.175, "standard_error": 0.09, "cells": 128, "mean_from_the_stack_with_no_layer": -0.911}, "r2SCAN": {"vacuum_step_hafnia_less_silica_eV": -1.29, "slab_gap_eV": 3.107, "highest_filled_state_shares": {"Si": 0.05, "O": 0.93, "Hf": 0.0, "Sr": 0.0, "Te": 0.02}, "lowest_empty_state_shares": {"Si": 0.01, "O": 0.44, "Hf": 0.11, "Sr": 0.05, "Te": 0.39}, "threshold_shift_V": -0.25, "largest_force_left_eV_per_angstrom": 0.118, "dopants": {"Sr": {"effective_coordination_number": 5.68, "oxygen_bond_angstrom": 2.542, "share_of_its_oxygens_on_Si": 0.5, "share_of_its_oxygens_on_Hf": 0.7}, "Te": {"effective_coordination_number": 2.98, "oxygen_bond_angstrom": 1.889, "share_of_its_oxygens_on_Si": 0.17, "share_of_its_oxygens_on_Hf": 0.67}}, "Si_O_Si_bridges": 38, "oxygens_on_one_Si": 20, "O_O_bonds": 0}, "structure_from_the_learned_potentials": {"cell_angstrom": [10.5, 10.5, 30.0], "elements": "Si O Si O O O O Si Si Si O Si Si O O O O O Si O O O Si Si O O Si O O Si Si O Si O O O O O Si O O Si O O O O O Si Si O O O O Si Si O O O O O O Si Si O O O O Si O Si O O O Hf Hf O Hf Hf O Hf Hf O O O O O O O O O Hf Hf Hf O O O O O O O Hf Hf Hf Hf O O O O Hf O O O Hf O O Hf O O O O O Hf O O O O O Hf O O O O Hf O Hf Hf Hf Hf O O O O O Hf O Sr O Sr O Sr Sr O O Te O O O Sr Sr Te O O", "tags": "111110010000110110011101010101100001001110000101001011000001110010111011222111211211211111222111121211121212111112122212112122121112111112111221111111111111111111", "positions_angstrom": [[6.534, 6.986, 9.98], [0.245, 10.181, 12.592], [1.906, 4.466, 10.832], [8.337, 7.262, 14.838], [7.194, 0.51, 9.915], [4.228, 0.771, 6.227], [3.615, 0.023, 8.582], [10.409, 6.697, 10.348], [8.544, 1.323, 6.343], [1.654, 8.799, 6.847], [7.317, 7.693, 6.324], [6.32, 3.353, 6.379], [7.946, 4.848, 11.1], [5.582, 2.303, 10.542], [10.498, 6.438, 8.768], [2.88, 8.827, 12.125], [6.562, 5.725, 11.137], [3.289, 8.769, 6.678], [4.272, 9.977, 7.197], [7.086, 8.264, 10.666], [4.021, 9.642, 17.103], [7.216, 1.299, 12.511], [1.027, 1.058, 6.059], [6.214, 3.24, 9.377], [3.034, 5.487, 8.244], [5.545, 7.208, 14.064], [7.544, 6.204, 6.967], [9.041, 6.01, 10.791], [8.376, 9.32, 8.208], [2.477, 9.747, 17.694], [5.369, 5.831, 17.36], [3.107, 3.1, 7.353], [0.102, 6.146, 7.189], [7.594, 2.522, 5.795], [7.888, 10.376, 5.927], [2.756, 2.37, 14.426], [9.104, 5.886, 6.66], [1.35, 9.315, 8.389], [2.833, 3.751, 13.57], [9.702, 0.155, 10.223], [0.19, 8.239, 10.754], [2.081, 4.222, 7.889], [1.308, 1.248, 7.664], [0.946, 4.78, 6.881], [2.177, 1.953, 5.28], [1.91, 3.507, 12.145], [8.712, 1.345, 7.988], [6.352, 0.993, 11.214], [7.343, 9.203, 6.927], [6.665, 4.953, 6.387], [6.978, 0.049, 18.037], [1.139, 9.95, 5.8], [0.227, 2.07, 17.662], [4.166, 5.585, 9.386], [8.544, 0.18, 9.112], [5.803, 9.532, 7.319], [6.145, 2.661, 7.858], [0.892, 7.412, 6.539], [7.179, 6.339, 8.546], [8.318, 4.108, 12.46], [1.522, 3.765, 9.406], [0.381, 9.841, 11.034], [2.012, 0.276, 8.776], [4.918, 3.121, 5.542], [3.397, 5.119, 10.755], [10.025, 1.533, 5.698], [1.659, 0.269, 10.376], [8.46, 9.873, 17.717], [5.248, 4.481, 9.119], [3.613, 2.255, 6.053], [4.869, 7.003, 9.648], [5.163, 10.38, 11.572], [2.039, 9.674, 22.871], [9.045, 8.002, 24.001], [0.306, 5.566, 22.393], [0.582, 5.547, 20.402], [9.054, 2.724, 21.834], [0.347, 4.23, 18.547], [9.054, 4.576, 22.898], [1.993, 5.938, 16.153], [5.515, 7.564, 20.178], [7.296, 6.757, 24.129], [3.81, 1.344, 21.667], [7.177, 1.07, 21.512], [5.543, 1.61, 23.575], [0.215, 8.22, 20.156], [7.308, 8.818, 20.267], [6.383, 9.064, 15.636], [5.575, 7.152, 18.24], [2.141, 8.208, 18.065], [3.786, 0.275, 23.408], [7.287, 0.274, 23.42], [5.542, 8.011, 23.994], [3.762, 6.477, 20.446], [3.866, 3.789, 21.132], [1.837, 2.891, 19.658], [1.778, 5.725, 18.285], [3.798, 9.197, 24.711], [8.555, 8.223, 17.779], [9.046, 1.606, 23.591], [8.808, 6.344, 16.763], [1.775, 2.033, 16.124], [3.819, 3.004, 18.948], [3.806, 5.569, 22.391], [7.208, 6.176, 20.437], [2.045, 1.61, 23.573], [2.55, 7.716, 15.033], [2.034, 7.103, 22.194], [4.329, 8.307, 15.643], [1.574, 3.96, 16.748], [9.487, 2.867, 19.75], [10.477, 2.084, 14.9], [2.131, 2.742, 21.88], [5.556, 4.583, 22.888], [9.243, 5.939, 18.718], [0.285, 0.272, 23.418], [5.536, 7.102, 22.189], [3.795, 6.755, 24.132], [5.471, 2.081, 19.67], [0.291, 9.192, 24.72], [4.935, 4.526, 18.253], [0.37, 1.068, 19.455], [7.285, 9.195, 24.72], [0.136, 6.669, 16.074], [2.055, 4.58, 22.89], [0.296, 6.751, 24.138], [7.27, 3.637, 21.353], [7.31, 5.567, 22.391], [0.32, 3.503, 21.893], [4.3, 9.923, 14.265], [6.822, 5.513, 16.678], [5.544, 9.675, 22.859], [6.29, 0.068, 19.921], [2.088, 0.174, 18.971], [9.124, 2.19, 16.26], [8.909, 7.552, 20.014], [5.502, 2.68, 21.856], [2.042, 8.006, 24.0], [4.335, 4.184, 13.279], [9.29, 4.193, 17.021], [0.317, 1.076, 21.49], [9.048, 7.099, 22.193], [9.039, 9.67, 22.874], [1.836, 7.098, 19.809], [3.558, 2.057, 17.263], [3.617, 6.634, 12.666], [4.773, 9.399, 20.033], [6.55, 4.27, 14.076], [8.981, 0.064, 16.347], [5.536, 0.921, 16.062], [9.516, 1.946, 12.526], [2.141, 5.034, 14.325], [7.701, 3.741, 9.882], [3.534, 10.472, 12.57], [1.674, 10.441, 16.408], [4.178, 6.231, 16.319], [1.041, 5.805, 11.131], [0.396, 9.011, 14.824], [7.412, 4.071, 18.937], [7.055, 8.365, 14.001], [9.374, 10.384, 18.97], [7.297, 2.533, 15.678]]}, "structure_after_r2SCAN": {"cell_angstrom": [10.5, 10.5, 30.0], "elements": "Si O Si O O O O Si Si Si O Si Si O O O O O Si O O O Si Si O O Si O O Si Si O Si O O O O O Si O O Si O O O O O Si Si O O O O Si Si O O O O O O Si Si O O O O Si O Si O O O Hf Hf O Hf Hf O Hf Hf O O O O O O O O O Hf Hf Hf O O O O O O O Hf Hf Hf Hf O O O O Hf O O O Hf O O Hf O O O O O Hf O O O O O Hf O O O O Hf O Hf Hf Hf Hf O O O O O Hf O Sr O Sr O Sr Sr O O Te O O O Sr Sr Te O O", "tags": "111110010000110110011101010101100001001110000101001011000001110010111011222111211211211111222111121211121212111112122212112122121112111112111221111111111111111111", "positions_angstrom": [[6.52, 6.992, 9.971], [0.252, 10.287, 12.546], [1.897, 4.508, 10.765], [8.003, 7.364, 14.466], [7.17, 0.506, 9.866], [4.228, 0.771, 6.227], [3.615, 0.023, 8.582], [10.398, 6.727, 10.336], [8.544, 1.323, 6.343], [1.654, 8.799, 6.847], [7.317, 7.693, 6.324], [6.32, 3.353, 6.379], [7.944, 4.86, 11.077], [5.605, 2.317, 10.548], [10.498, 6.438, 8.768], [2.726, 9.033, 11.81], [6.566, 5.734, 11.114], [3.289, 8.769, 6.678], [4.272, 9.977, 7.197], [7.058, 8.263, 10.693], [3.832, 9.953, 16.808], [7.234, 1.172, 12.468], [1.027, 1.058, 6.059], [6.225, 3.247, 9.372], [3.034, 5.487, 8.244], [5.3, 7.481, 13.702], [7.544, 6.204, 6.967], [9.054, 6.012, 10.8], [8.376, 9.32, 8.208], [2.303, 10.041, 17.413], [5.116, 6.099, 17.031], [3.107, 3.1, 7.353], [0.102, 6.146, 7.189], [7.594, 2.522, 5.795], [7.888, 10.376, 5.927], [2.721, 2.493, 14.268], [9.104, 5.886, 6.66], [1.35, 9.315, 8.389], [2.77, 3.881, 13.436], [9.683, 0.153, 10.224], [0.151, 8.27, 10.75], [2.081, 4.222, 7.889], [1.308, 1.248, 7.664], [0.946, 4.78, 6.881], [2.177, 1.953, 5.28], [1.875, 3.52, 12.036], [8.712, 1.345, 7.988], [6.341, 0.967, 11.177], [7.343, 9.203, 6.927], [6.665, 4.953, 6.387], [6.706, 0.331, 17.623], [1.139, 9.95, 5.8], [-0.056, 2.33, 17.313], [4.178, 5.594, 9.37], [8.544, 0.18, 9.112], [5.803, 9.532, 7.319], [6.145, 2.661, 7.858], [0.892, 7.412, 6.539], [7.179, 6.339, 8.546], [8.249, 4.12, 12.445], [1.481, 3.782, 9.373], [0.4, 9.867, 11.019], [2.012, 0.276, 8.776], [4.918, 3.121, 5.542], [3.389, 5.145, 10.72], [10.025, 1.533, 5.698], [1.597, 0.384, 10.329], [8.186, 10.16, 17.313], [5.261, 4.49, 9.118], [3.613, 2.255, 6.053], [4.872, 7.022, 9.608], [5.118, 10.4, 11.525], [1.762, 9.98, 22.475], [8.768, 8.309, 23.605], [0.028, 5.872, 21.996], [0.316, 5.861, 20.024], [8.783, 3.03, 21.451], [0.098, 4.52, 18.22], [8.777, 4.883, 22.502], [1.79, 6.172, 15.855], [5.249, 7.869, 19.773], [7.018, 7.064, 23.733], [3.53, 1.651, 21.273], [6.902, 1.358, 21.116], [5.266, 1.917, 23.179], [-0.054, 8.521, 19.758], [7.038, 9.119, 19.846], [6.181, 9.327, 15.228], [5.222, 7.514, 17.792], [1.966, 8.491, 17.736], [3.509, 0.581, 23.012], [7.01, 0.581, 23.023], [5.265, 8.317, 23.598], [3.506, 6.774, 20.066], [3.585, 4.09, 20.756], [1.552, 3.16, 19.308], [1.539, 6.02, 17.95], [3.52, 9.503, 24.315], [8.317, 8.51, 17.364], [8.768, 1.913, 23.195], [8.596, 6.591, 16.392], [1.569, 2.265, 15.868], [3.543, 3.308, 18.609], [3.528, 5.876, 21.995], [6.92, 6.481, 20.026], [1.767, 1.917, 23.177], [2.368, 7.948, 14.775], [1.757, 7.41, 21.798], [4.166, 8.544, 15.418], [1.414, 4.184, 16.527], [9.222, 3.148, 19.377], [10.337, 2.361, 14.586], [1.846, 3.051, 21.497], [5.278, 4.889, 22.492], [8.988, 6.216, 18.355], [0.007, 0.579, 23.022], [5.259, 7.409, 21.792], [3.518, 7.062, 23.736], [5.219, 2.394, 19.306], [0.014, 9.499, 24.323], [4.678, 4.831, 17.954], [0.094, 1.325, 19.088], [7.008, 9.502, 24.324], [-0.066, 6.917, 15.73], [1.777, 4.887, 22.494], [0.018, 7.058, 23.742], [7.001, 3.944, 20.963], [7.033, 5.873, 21.995], [0.042, 3.819, 21.5], [3.974, 10.137, 14.045], [6.592, 5.779, 16.42], [5.267, 9.982, 22.463], [6.022, 0.368, 19.509], [1.839, 0.441, 18.684], [8.915, 2.484, 15.891], [8.641, 7.845, 19.612], [5.236, 2.985, 21.466], [1.764, 8.312, 23.604], [4.257, 4.373, 13.21], [9.102, 4.489, 16.632], [0.018, 1.372, 21.11], [8.771, 7.406, 21.797], [8.762, 9.976, 22.478], [1.581, 7.41, 19.452], [3.345, 2.269, 16.998], [3.252, 6.845, 12.542], [4.505, 9.702, 19.661], [6.431, 4.799, 13.928], [8.751, 0.352, 15.962], [5.284, 1.25, 15.603], [9.483, 2.01, 12.285], [1.967, 5.156, 14.097], [7.722, 3.75, 9.856], [3.397, 10.654, 12.317], [1.455, 10.705, 16.154], [3.973, 6.399, 15.921], [1.066, 5.869, 11.097], [0.161, 9.24, 14.718], [7.149, 4.28, 18.512], [6.837, 8.591, 13.592], [9.084, 10.666, 18.583], [7.054, 2.886, 15.49]]}, "run_times": ["melt and quench of 2 cells with the learned potential PET-MAD, 64 runs (162 atoms): 2,706 to 5,179 s each on 4 vCPUs (AMD EPYC, Intel Xeon).", "r²SCAN relaxation, 128 runs (162 atoms): 121 to 1,333 s each on 16 vCPUs (AMD EPYC, Intel Xeon).", "HSE06 single point, 4 runs (162 atoms): 609 to 1,243 s each on 16 vCPUs (AMD EPYC, Intel Xeon)."]}